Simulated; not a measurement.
{"formula": "AgZnPO4", "space_group": "I-4", "property": "band gap under pressure", "method": {"name": "r²SCAN, from cells of slightly less and more volume with the shape and atoms relaxed, at 0 K", "program": "dft", "known_error": "In our tests of r²SCAN on nine mostly stiff crystals without moments, the gap's dE/d ln V was on average 1.0 eV from the measured one and its dE/dP 7 meV per GPa, though a soft crystal's error per GPa can be many times that."}, "notes": ["The remaining notes are on the crystal's structure and ground state.", "r²SCAN puts Cu's and Ag's filled d levels too high, so such a compound's gap is typically 0.8 to 1.5 eV too narrow, and can close."], "caution": "Some of these results are doubtful; see the notes after them.", "values": {"gap_slope_with_pressure_meV_per_GPa": -6.1, "gap_slope_with_log_volume_eV": 0.5, "least_direct_gap_slope_with_log_volume_eV": 0.08, "hydrostatic_bulk_modulus_GPa": 81.5}, "structure": {"cell": {"a": 5.139, "c": 7.519}, "sites": [["Ag", "2a", 0, 0, 0], ["Zn", "2b", 0, 0, 0.5], ["P", "2c", 0, 0.5, 0.25], ["O", "8g", 0.1371, 0.2923, 0.3649]], "relaxed_in": "r²SCAN", "starting_structure": "a calculated one from the Alexandria database"}, "ground_state": {"method": "r²SCAN", "program": "dft", "energy_above_hull_meV_per_atom": 9, "band_gap_eV": 2.4, "magnetic_order": "none"}, "notes_on_the_results": {"notes": ["With 2% less and more volume (steps of 0.02 in ln V), and the shape and atoms relaxed, the pressure changes by +1.70 and −1.56 GPa, which is a bulk modulus of 81.5 GPa. Each 1% of volume changes a by 0.28% and c by 0.45%.", "The r²SCAN gap changes by −10 meV when squeezed and by +10 meV when stretched, so dE/d ln V is 0.50 eV and dE/dP is −6.1 meV per GPa.", "The least direct gap changes by −1 meV when squeezed and by +3 meV when stretched, so its dE/d ln V is 0.08 eV and its dE/dP is −1.0 meV per GPa. The two sides differ, so that slope is rough.", "A slope of under 1 eV in the volume is within the method's error, so even its sign is unsure.", "The remaining notes are on the crystal's structure and ground state.", "The crystal lies 9 meV per atom above another structure of this formula, a measured one (COD 2228075) in space group P2_1/c."]}, "run_times": {"this_property": ["r²SCAN relaxation in a fixed cell, 7 runs (7 atoms, 400 k-points): from 4 s (2 steps) to 13 s (4 steps) on 16 vCPUs, summing to 54 s.", "r²SCAN single point with band energies, 3 runs (7 atoms, 5×5×5 k-mesh, bands at 43 k-points): 6 s each on 4 vCPUs (Intel Xeon), summing to 18 s.", "Together these used 16 vCPU-minutes."]}}